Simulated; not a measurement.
{"property": "hyperfine couplings of a paramagnetic defect, as ESR and ENDOR would see them", "host": "silicon", "formula": "Si", "defect": "In on a site of Si next to Sn on a site of Si", "symbol": "In_Si–Sn_Si", "charge": 0, "spin_S": "1/2", "method": "Every coupling is calculated by DFT, and not measured, in the plane-wave PAW program VASP 6.6.1 (a patched build), with the tensors as in Szász, Hornos, Marsman and Gali (Phys. Rev. B 88, 075202). Each is under its method's name: the screened hybrid HSE06; DD-PBE0, an unscreened hybrid with a share of 1/ε∞ = 0.089 of exact exchange (with ε∞ from HSE06 in our DFT code); the meta-GGA r²SCAN; or the GGA PBEsol. With less exact exchange a trapped carrier tends to spread further. The cell has 216 sites, on r²SCAN's lattice from our DFT code, with the Γ point alone, a cutoff of 400 eV and the PAW files In, Si_GW and Sn_d_GW. The starting structure and the spin came from an earlier search over sites, shapes and spins, in r²SCAN and HSE06 in our DFT code. HSE06 relaxed it at that spin, aiming at forces under 0.05 eV/Å. Each method was then made self-consistent at that one structure and spin, from HSE06's orbitals. To show the one k-point's error, which is probably smaller in the hybrids, PBEsol was also run on a 2×2×2 Monkhorst–Pack mesh. It leaves out the frozen core's polarisation at In, Si and Sn. No quadrupole coupling is given for In, as the field gradient there depends too much on the PAW file or on spin–orbit coupling. The calculation is scalar-relativistic, with no spin–orbit coupling, and so has no g shift and no orbital term. It has no vibrations either. Nuclear spins, moments and abundances are from EasySpin's table, after Stone (IAEA INDC(NDS)-0658 and 0650).", "lab_check": "For nuclei other than transition-metal guests' own, the method passed its check against 73 measured couplings of 45 centres: HSE06's median error in a coupling's size was 7%, with 65 within 30%. DD-PBE0's was 7%, r²SCAN's 10% and PBEsol's 19%. HSE06's median error in 16 measured quadrupole couplings' sizes was 8%, and 58 of 71 centres had the point group of their source's model. Signs weren't checked, and many of the measured values were read from abstracts or from others' tables. Another 8 measured centres have no finished calculation.", "known_error": "In tests in HSE06 on a few centres, the largest coupling of the atom with the most spin changed by up to 7% in a cell twice as large (5 centres, in SiC, AlN, Si₃N₄ and HfO₂), by up to 3% with a higher cutoff and finer grids (9 centres), and by under 1% when relaxed further (10). In the first two of those tests, weaker couplings changed by up to 11% and 6%. All of those were at the Γ point. For five more centres in smaller cells of InGaZnO₄, In₂O₃ and ZnO, three of them at a mean-value point, the higher cutoff and finer grids changed none by over 4%. In narrower gaps the spin reaches further, and the errors are larger: for Se⁺ in Si, in PBEsol, 512 sites on a mesh changed the nearest Si's coupling by about 20%, and a weaker one by over a factor of two. Each PAW file was tested on a few small radicals or free ions, against all-electron X2C in PySCF in the same functional, with the coupling's operator by our own code. Each isotope below has VASP's error in a for the worst test with s-like spin, and for the worst with pure p or d spin, whose a comes from polarisation alone, where there was such a test. Those errors are percentages of the all-electron HSE06 value, and a positive one lies on the side away from zero. With p or d spin, much of r²SCAN's and PBEsol's difference from HSE06 in a is this error in the core's treatment, so b and the atoms' spins compare the functionals more fairly. The field gradients weren't tested in that way. Quadrupole couplings of B, Zn, Ga, Ge and In may be somewhat off. Searching 61 defects again, with three times the random moves, found a lower state at 7 of their 183 stable charges (4%).", "definitions": "Couplings are for H = S·A·I, with the state's whole spin S, and include the sign of the isotope's magnetic moment. The isotropic part a is the contact term. The axial part b is half of the dipolar principal value of largest size, so an axial tensor has a + 2b along its axis and a − b across it. At g = 2, 28.0 MHz splits a line by 1 mT. Vzz is the electric field gradient's principal value of largest size, and η is |Vxx − Vyy|/|Vzz|. In the methods other than HSE06, b and Vzz are from the principal values whose axes lie nearest to HSE06's. An atom's spin is the net spin, in electrons, of all the space that is nearer to it than to any other atom, so a vacancy's is shared among its neighbours. The parts by angular momentum are those within its PAW sphere, which misses much of a diffuse orbital and can take in some of a neighbour's. Places are in Å from the defect's middle. They and the axes are in the Cartesian frame of the primitive cell below. A small v is a vacancy.", "notes": ["In PBEsol on the mesh a level is partly filled, or a filled one lies above an empty one, so there the state isn't a gapped ground state at this spin."], "structure_in_HSE06": {"in_words": "One In lies on a 4-fold site of Si, with 3 Si at 2.51 Å and 1 Sn at 2.80 Å. One Sn lies on a 4-fold site of Si, with 3 Si at 2.52 Å and 1 In at 2.80 Å. Those two atoms are 2.80 Å apart.", "atoms_as_element_x_y_z_spin": ["In 0.81 -0.80 -0.81 0.15", "Sn -0.81 0.80 0.81 0.26", "Si 2.13 0.87 -2.13 0.03", "Si 2.12 -2.12 0.87 0.03", "Si -0.87 -2.12 -2.12 0.03", "Si -2.19 -0.79 2.19 0.03", "Si 0.79 2.18 2.18 0.03", "Si -2.18 2.18 -0.79 0.03"]}, "spin_on_all_atoms_by_element": {"HSE06": {"In": 0.15, "Si": 0.59, "Sn": 0.26}, "DD-PBE0": {"In": 0.13, "Si": 0.65, "Sn": 0.22}, "r²SCAN": {"In": 0.13, "Si": 0.64, "Sn": 0.23}, "PBEsol": {"In": 0.1, "Si": 0.72, "Sn": 0.17}, "PBEsol on the mesh": {"In": 0.1, "Si": 0.73, "Sn": 0.16}}, "isotopes": {"¹¹⁹Sn": {"I": "1/2", "γ/2π_MHz/T": -15.966, "natural_abundance_percent": 8.59, "tests_on_radicals": {"with s-like spin": {"all_electron_a_in_HSE06_MHz": -4108, "VASP's_error_percent": {"HSE06": -2, "r²SCAN": -3, "PBEsol": 4}}, "with pure p spin": {"all_electron_a_in_HSE06_MHz": -1134, "VASP's_error_percent": {"HSE06": -9, "r²SCAN": -22, "PBEsol": 8}}, "VASP's_error_in_b_in_HSE06_percent": 0}}, "¹¹⁵In": {"I": "9/2", "γ/2π_MHz/T": 9.386, "Q_barn": 0.77, "natural_abundance_percent": 95.71, "tests_on_radicals": {"with s-like spin": {"all_electron_a_in_HSE06_MHz": 3007, "VASP's_error_percent": {"HSE06": -1, "r²SCAN": 1, "PBEsol": 4}}, "with pure p spin": {"all_electron_a_in_HSE06_MHz": -489, "VASP's_error_percent": {"HSE06": 8, "r²SCAN": 53, "PBEsol": 2}}, "VASP's_error_in_b_in_HSE06_percent": 2}}, "²⁹Si": {"I": "1/2", "γ/2π_MHz/T": -8.465, "natural_abundance_percent": 4.6832, "tests_on_radicals": {"with s-like spin": {"all_electron_a_in_HSE06_MHz": -416, "VASP's_error_percent": {"HSE06": 1, "r²SCAN": -5, "PBEsol": 2}}, "with pure p spin": {"all_electron_a_in_HSE06_MHz": -145, "VASP's_error_percent": {"HSE06": 3, "r²SCAN": -15, "PBEsol": 8}}, "VASP's_error_in_b_in_HSE06_percent": -1}}}, "about_the_shells": "No symmetry was imposed on the runs. The approximate point group has those of the crystal's operations that keep the nearby atoms within 0.07 Å (0.2 Å in a flexible network, if its bonds match), and the main spins and their couplings within 15%, in HSE06 or on a mesh if one was run. Spins and tensors are averaged over it, since the supercell and its k-point often have less symmetry than the defect. Where they split like nuclei by more than that, the group found is too low. A shell is the nuclei of one element that lie about as far from the defect's middle and whose principal values match within about 5% of the largest, by symmetry or by chance. Its values are their mean, and its place, neighbours and axis are those of one of them. Only the defect's own atoms, those with the most spin and the most strongly coupled are given, and none that lies nearly as close to the defect's image in the next cell. The values are for one frozen structure, whose spin can be gathered on fewer atoms than ESR finds. A real centre that hops or tunnels between like distortions shows their average, and one on another of the host's sites may differ.", "approximate_point_group": "C3v", "shells": [{"nucleus": "¹¹⁹Sn", "count": 1, "role": "the defect's own and the one with the most spin in HSE06", "place_Å": "-0.81 0.80 0.81", "neighbours": "3 Si at 2.52 Å and 1 In at 2.80 Å", "spin_on_each_atom": {"HSE06": 0.263, "DD-PBE0": 0.221, "r²SCAN": 0.232, "PBEsol": 0.173, "PBEsol on the mesh": 0.163}, "spin_in_its_sphere_in_HSE06": {"s": 0.009, "p": 0.164, "d": 0.004}, "isotropic_a_MHz": {"DD-PBE0": -113}, "axial_b_MHz": {"HSE06": -283, "DD-PBE0": -240, "r²SCAN": -249, "PBEsol": -189, "PBEsol on the mesh": -173}, "principal_values_in_HSE06_MHz": [-732, 117, 117], "axis_of_b_in_HSE06": "0.58 -0.58 -0.58"}, {"nucleus": "¹¹⁵In", "count": 1, "role": "the defect's own", "place_Å": "0.81 -0.80 -0.81", "from_the_nearest_atom_with_the_most_spin_Å": 2.8, "neighbours": "3 Si at 2.51 Å and 1 Sn at 2.80 Å", "spin_on_each_atom": {"HSE06": 0.151, "DD-PBE0": 0.128, "r²SCAN": 0.127, "PBEsol": 0.102, "PBEsol on the mesh": 0.105}, "spin_in_its_sphere_in_HSE06": {"s": 0.003, "p": 0.154, "d": 0.018}, "isotropic_a_MHz": {"DD-PBE0": -39.1}, "axial_b_MHz": {"HSE06": 82.1, "DD-PBE0": 70.6, "r²SCAN": 72.2, "PBEsol": 56.2, "PBEsol on the mesh": 50.5}, "principal_values_in_HSE06_MHz": [-148, -148, 98.7], "axis_of_b_in_HSE06": "0.58 -0.58 -0.58"}, {"nucleus": "²⁹Si", "count": 3, "place_Å": "-3.46 3.47 0.70", "from_the_nearest_atom_with_the_most_spin_Å": 3.76, "neighbours": "4 Si at 2.35 to 2.36 Å", "spin_on_each_atom": {"HSE06": 0.03, "DD-PBE0": 0.029, "r²SCAN": 0.029, "PBEsol": 0.027, "PBEsol on the mesh": 0.025}, "spin_in_its_sphere_in_HSE06": {"s": 0.001, "p": 0.012, "d": 0.002}, "isotropic_a_MHz": {"HSE06": -10.8, "DD-PBE0": -9.06, "r²SCAN": -13.4, "PBEsol": -8.29, "PBEsol on the mesh": -9.07}, "axial_b_MHz": {"HSE06": -4.32, "DD-PBE0": -4.12, "r²SCAN": -4.18, "PBEsol": -3.68, "PBEsol on the mesh": -3.19}, "principal_values_in_HSE06_MHz": [-19.5, -6.79, -6.25], "axis_of_b_in_HSE06": "0.61 -0.61 -0.51"}, {"nucleus": "²⁹Si", "count": 3, "place_Å": "3.41 -0.62 -3.41", "from_the_nearest_atom_with_the_most_spin_Å": 6.14, "neighbours": "4 Si at 2.34 to 2.36 Å", "spin_on_each_atom": {"HSE06": 0.027, "DD-PBE0": 0.026, "r²SCAN": 0.026, "PBEsol": 0.025, "PBEsol on the mesh": 0.023}, "spin_in_its_sphere_in_HSE06": {"s": 0.001, "p": 0.011, "d": 0.001}, "isotropic_a_MHz": {"HSE06": -8.15, "DD-PBE0": -6.71, "r²SCAN": -10.3, "PBEsol": -6.32, "PBEsol on the mesh": -7.65}, "axial_b_MHz": {"HSE06": -3.8, "DD-PBE0": -3.71, "r²SCAN": -3.73, "PBEsol": -3.42, "PBEsol on the mesh": -2.83}, "principal_values_in_HSE06_MHz": [-15.8, -4.56, -4.13], "axis_of_b_in_HSE06": "0.61 -0.50 -0.61"}, {"nucleus": "²⁹Si", "count": 3, "place_Å": "-4.82 4.82 -0.66", "from_the_nearest_atom_with_the_most_spin_Å": 5.86, "neighbours": "4 Si at 2.35 to 2.36 Å", "spin_on_each_atom": {"HSE06": 0.015, "DD-PBE0": 0.015, "r²SCAN": 0.015, "PBEsol": 0.014, "PBEsol on the mesh": 0.013}, "spin_in_its_sphere_in_HSE06": {"s": 0.001, "p": 0.006, "d": 0.001}, "isotropic_a_MHz": {"HSE06": -6.5, "DD-PBE0": -5.91, "r²SCAN": -7.91, "PBEsol": -6.13, "PBEsol on the mesh": -5.99}, "axial_b_MHz": {"HSE06": -2.08, "DD-PBE0": -2.05, "r²SCAN": -2.08, "PBEsol": -1.93, "PBEsol on the mesh": -1.58}, "principal_values_in_HSE06_MHz": [-10.7, -4.58, -4.26], "axis_of_b_in_HSE06": "0.67 -0.67 0.32"}, {"nucleus": "²⁹Si", "count": 3, "place_Å": "4.76 -4.76 0.72", "from_the_nearest_atom_with_the_most_spin_Å": 7.87, "neighbours": "4 Si at 2.34 to 2.36 Å", "spin_on_each_atom": {"HSE06": 0.013, "DD-PBE0": 0.013, "r²SCAN": 0.013, "PBEsol": 0.013, "PBEsol on the mesh": 0.012}, "spin_in_its_sphere_in_HSE06": {"s": 0.001, "p": 0.006, "d": 0.001}, "isotropic_a_MHz": {"HSE06": -5.43, "DD-PBE0": -4.75, "r²SCAN": -6.58, "PBEsol": -4.72, "PBEsol on the mesh": -5.38}, "axial_b_MHz": {"HSE06": -1.88, "DD-PBE0": -1.86, "r²SCAN": -1.87, "PBEsol": -1.78, "PBEsol on the mesh": -1.55}, "principal_values_in_HSE06_MHz": [-9.19, -3.68, -3.43], "axis_of_b_in_HSE06": "0.67 -0.67 0.30"}, {"nucleus": "²⁹Si", "count": 3, "place_Å": "2.12 -2.12 0.87", "from_the_nearest_atom_with_the_most_spin_Å": 4.14, "neighbours": "3 Si at 2.33 to 2.35 Å and 1 In at 2.51 Å", "spin_on_each_atom": {"HSE06": 0.029, "DD-PBE0": 0.028, "r²SCAN": 0.027, "PBEsol": 0.025, "PBEsol on the mesh": 0.029}, "spin_in_its_sphere_in_HSE06": {"p": 0.01, "d": 0.002}, "isotropic_a_MHz": {"HSE06": -0.46, "DD-PBE0": -0.13, "r²SCAN": -4.4, "PBEsol": -0.77, "PBEsol on the mesh": -1.75}, "axial_b_MHz": {"HSE06": -3.84, "DD-PBE0": -3.69, "r²SCAN": -3.7, "PBEsol": -3.35, "PBEsol on the mesh": -3.02}, "principal_values_in_HSE06_MHz": [-8.14, 3.68, 3.09], "axis_of_b_in_HSE06": "0.71 -0.71 0.03"}, {"nucleus": "²⁹Si", "count": 3, "place_Å": "0.79 2.18 2.18", "from_the_nearest_atom_with_the_most_spin_Å": 2.52, "neighbours": "3 Si at 2.34 to 2.35 Å and 1 Sn at 2.52 Å", "spin_on_each_atom": {"HSE06": 0.028, "DD-PBE0": 0.027, "r²SCAN": 0.025, "PBEsol": 0.025, "PBEsol on the mesh": 0.025}, "spin_in_its_sphere_in_HSE06": {"p": 0.009, "d": 0.003}, "isotropic_a_MHz": {"HSE06": 3.21, "DD-PBE0": 2.45, "r²SCAN": -0.81, "PBEsol": 0.88, "PBEsol on the mesh": -0.05}, "axial_b_MHz": {"HSE06": -3.65, "DD-PBE0": -3.53, "r²SCAN": -3.5, "PBEsol": -3.21, "PBEsol on the mesh": -2.7}, "principal_values_in_HSE06_MHz": [7.49, 6.23, -4.1], "axis_of_b_in_HSE06": "-0.04 0.71 0.71"}], "agreement_between_methods": {"about": "Each is against HSE06. The overlap is 1 − Σ|s − s′|/Σ(|s| + |s′|) over all atoms, and is 1 where their spins are the same. The counts and the mean are over the shells above that have a principal value of 5 MHz or more in HSE06, and the mean is of the changes' sizes, in the principal value whose axis lies nearest to that of HSE06's largest.", "DD-PBE0": {"overlap_of_the_atoms'_spins": 0.93, "shells_with_the_same_sign_of_a": "8 of 8", "same_strongest_shell": true, "mean_change_in_the_largest_principal_value_percent": 13}, "r²SCAN": {"overlap_of_the_atoms'_spins": 0.93, "shells_with_the_same_sign_of_a": "7 of 8", "same_strongest_shell": true, "mean_change_in_the_largest_principal_value_percent": 22}, "PBEsol": {"overlap_of_the_atoms'_spins": 0.83, "shells_with_the_same_sign_of_a": "7 of 8", "same_strongest_shell": true, "mean_change_in_the_largest_principal_value_percent": 24}}, "host_crystal": {"space_group": "Fd-3m", "primitive_cell_Å": ["0.0000 2.7221 -2.7221", "-2.7221 -2.7221 0.0000", "0.0000 2.7221 2.7221"], "supercell_matrix": [[-3, -6, -3], [-3, 0, 3], [-3, 0, -3]], "nearest_image_Å": 16.3}, "run_times": ["a rough start in PBEsol or PBEsol+U, an HSE06 relaxation, and the couplings in HSE06 and then in the three other methods, and in PBEsol on a mesh, in VASP (216 atoms): 6,773 s on 32 vCPUs (Intel Xeon)."]}